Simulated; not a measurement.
{"formula": "Cs2SnI4", "space_group": "I4/mmm", "property": "electric field gradients and quadrupole couplings", "method": {"name": "r²SCAN+rVV10", "program": "dft", "known_error": "In our tests on 74 crystals, 83 quadrupole couplings of various elements lay typically 10% from the measured ones, and within 25% four times in five, though small ones can be far off."}, "notes": ["The gradients are for atoms at rest. Vzz is the tensor's principal value of largest size. A coupling is the size of eQVzz/h, for the isotope's tabulated quadrupole moment Q (Stone, IAEA, INDC(NDS)-0833, 2021). A site's number counts its element's sites in the structure's order.", "Spin–orbit coupling is left out, which can move the gradients at and beside Sn and I. In our tests it moved some heavy elements' by next to nothing, and Bi's in Bi₂Se₃ by over half.", "The remaining notes are on the crystal's structure and ground state.", "With spin–orbit coupling a gap in r²SCAN+rVV10 is usually too narrow, so it needn't be nearer the real one than the gap without."], "caution": "The crystal's structure or ground state is in some doubt; see the notes after the results.", "structure": {"cell": {"a": 6.101, "c": 19.106}, "sites": [["Cs", "4e", 0, 0, 0.3621], ["Sn", "2a", 0, 0, 0], ["I", "4c", 0, 0.5, 0], ["I", "4e", 0, 0, 0.1651]], "relaxed_in": "r²SCAN+rVV10", "starting_structure": "a calculated one from the Open Quantum Materials Database"}, "values": {"sites": {"Cs": {"Vzz_1e21_V_per_m2": -1.9, "asymmetry": 0.0, "isotope": "133Cs", "quadrupole_coupling_size_MHz": 0.157, "highest_NQR_line_MHz": 0.034}, "Sn": {"Vzz_1e21_V_per_m2": 1.74, "asymmetry": 0.0}, "I1": {"Vzz_1e21_V_per_m2": 38.0, "asymmetry": 0.14, "Vzz_axis": "at right angles to c (towards a neighbouring Sn)", "isotope": "127I", "quadrupole_coupling_size_MHz": 632, "highest_NQR_line_MHz": 189}, "I2": {"Vzz_1e21_V_per_m2": 19.3, "asymmetry": 0.0, "Vzz_axis": "along c (towards a neighbouring Sn)", "isotope": "127I", "quadrupole_coupling_size_MHz": 321, "highest_NQR_line_MHz": 96.4}}}, "ground_state": {"method": "r²SCAN+rVV10", "program": "dft", "energy_above_hull_meV_per_atom": 32, "magnetic_order": "none"}, "notes_on_the_results": {"notes": ["By Löwdin's projections, I1's p orbital along the axis of Vzz holds 1.55 electrons, and the two across it 1.85 each on average; I2's p orbital along the axis of Vzz holds 1.68 electrons, and the two across it 1.87 each on average. These counts move charge from anions to cations, so they compare only between sites with like neighbours, and to about 0.03 electron. In our tests such counts followed large changes of a gradient, but not always those of about 10%.", "The remaining notes are on the crystal's structure and ground state.", "At its size, the gap in r²SCAN+rVV10 is typically 20 to 40% too narrow, by our tests, and can be under half the real one."]}, "run_times": {"this_property": ["r²SCAN+rVV10 single point with electric field gradients (7 atoms, 147 k-points): 29 s on 4 vCPUs (Intel Xeon).", "r²SCAN+rVV10 single point (7 atoms, 147 k-points): 36 s on 4 vCPUs (Intel Xeon).", "Together these used 4.3 vCPU-minutes."]}}